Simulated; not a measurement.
{"fragment": "Mo(CH3)Cl", "formula": "MoCH3Cl", "face": "Mo(110)", "about": "Part of a network of reactions for the thermal atomic layer deposition of Mo on itself. The slab was cut from the crystal at rev-vdW-DF2's lattice (a = 3.149 Å), and is 6.7 Å thick, with its lowest 50% of atoms held. In rev-vdW-DF2's tests of this slab with Cl, CO and an adatom, a finer k-mesh than the energies' moved an energy of adsorption by up to 0.03 eV (1.5%), a wider cell (where the site was the same) by 0.02 eV (0.8%), and more held layers by 0.02 eV (0.9%), where the percentages are of those energies' mean size. ", "method": "Plane-wave PAW DFT. rev-vdW-DF2 made the structures and vibrations, from starts that learned potentials proposed, and r²SCAN+rVV10, optB88-vdW and RPBE are single points on those structures. optB88-vdW is close kin to rev-vdW-DF2, so their agreement shows little, and RPBE has no dispersion, so it binds large fragments too weakly. A star marks what is adsorbed. Each fragment is alone in its cell on a clean face, where a film that grows is crowded and rough. Energies are electronic, with no zero-point energy unless they say so. The slab is Mo64, with its lowest 32 atoms held, in a cell of 1.12 nm² by 22.5 Å, with a dipole correction. Its k-mesh is 2×2 shifted for structures and 3×3 for energies, which are extrapolated from a Gaussian smearing of 0.2 eV. Each energy had a search for lower electronic states. rev-vdW-DF2's also tested for a magnet, and the other methods have spin only where it found one. Free molecules and solids were relaxed in rev-vdW-DF2 too, in cells and meshes of their own, and each method has one cutoff for them and the slab. Atoms count as bonded within 1.22 times the sum of their covalent radii plus 0.1 Å, and hollows of different stacking aren't told apart. Wavenumbers are with the slab held still, so by the reduced mass the stretch of a bond to one of its atoms is too low, by up to about half where that atom is much the lighter.", "search": "The learned potential PET-MAD relaxed 112 starts, which were made by docking it at random sites. It then tried 64 changes to the lowest. Another learned potential relaxed 144 more starts. DFT relaxed 5 of the proposed structures.", "known_errors": ["Against 9 binding energies of H, O and small molecules on Ru, Rh and Ir, derived from measurements, the mean absolute error was 0.33 eV (29% of the mean size) in rev-vdW-DF2, 0.49 (43%) in r²SCAN+rVV10, 0.33 (29%) in optB88-vdW and 0.29 (25%) in RPBE. In rev-vdW-DF2, all of them were too strong. RPBE's error is mostly that of NH₃ and two alkanes, which it binds too weakly or not at all. In rev-vdW-DF2, 7 differences between them of over 0.2 eV (0.61 on average) were 25% off, and 100% had the right sign. So rev-vdW-DF2 missed our pass mark (0.2 eV and 25%, with differences under 50% off and 85% right in sign). Trends between faces are barely tested. No measured case had a halogen, a precursor or a large ligand, or was on Mo or a compound.", "In all 26 whole reactions that were checked against tabulated enthalpies (of metal halides, carbonyls and RuO₄), all four methods put the way from the gaseous precursor to the film too far uphill, by a mean 1.6 to 1.9 eV a molecule (47% to 57% of the mean size). Their spread doesn't show this error, and how it's shared among the steps is unknown.", "A random 75 early fragments were searched again, about three times as hard and from another seed. In rev-vdW-DF2 that found a state over 0.1 eV lower (3% of a mean formation energy) in 6 of them, by at most 0.8 eV. The larger ones among them had had about 50 to 65 starts on PET-MAD, where later ones have 112."], "first_starts_that_became_something_else_on_PET-MAD": {"Mo(CH3)* + Cl*": 29, "Mo(CH2)Cl* + H*": 5, "Mo* + CH3* + Cl*": 1, "MoHCl* + CH2*": 1}, "formation_energy_eV": {"reaction": "Mo(solid) + CH4(g) + HCl(g) → Mo(CH3)Cl* + H2(g)", "rev-vdW-DF2": -1.04, "r²SCAN+rVV10": -1.17, "optB88-vdW": -1.15, "RPBE": -0.29, "range": "0.88 eV, 96% of their mean size (0.13 eV without RPBE)", "signs": "agree"}, "in_rev-vdW-DF2": {"bonded": "Mo to 4 Mo; C to 1 Mo; H to 1 Mo; Cl to 1 Mo", "bonds_to_the_slab_Å": {"Mo1–Mo(s)": [2.46, 2.46, 2.9, 2.9], "C2–Mo(s)": [2.4], "H4–Mo(s)": [2.1], "Cl6–Mo(s)": [2.54]}, "own_bonds_Å": {"Mo1–C2": 2.17, "C2–H3": 1.11, "C2–H4": 1.14, "C2–H5": 1.11, "Mo1–Cl6": 2.41}, "bader_charge_e": -0.58, "bader_charges_e": {"Mo1": 0.49, "C2": -0.49, "H3": 0.02, "H4": -0.02, "H5": 0.02, "Cl6": -0.6}, "work_function_eV": {"clean": 4.84, "with_it": 4.5}, "d_band_centre_of_the_bonded_atoms_when_clean_eV": -0.21, "largest_move_of_a_slab_atom_Å": 0.17, "wavenumbers_cm-1": "74 89 111 149 162 211 258 267 304 435 571 608 1221 1247 1370 2484 2883 2948", "poses_and_their_eV_above_it_on_the_structures_mesh": [["Mo to 4 Mo; C to 1 Mo; H to 1 Mo; Cl to 1 Mo", 0.0], ["Mo to 4 Mo; C to 1 Mo; H to 1 Mo; Cl to 3 Mo", 0.28], ["Mo to 4 Mo; C to 2 Mo; Cl to 3 Mo", 0.38], ["Mo to 4 Mo; C to 1 Mo; H to 1 Mo; Cl to 2 Mo", 0.41]], "structure_Å": "Mo1 0.00 0.00 1.92; C2 1.69 -1.21 2.55; H3 2.21 -0.47 3.19; H4 2.54 -1.82 2.10; H5 1.16 -1.95 3.18; Cl6 -1.87 1.32 2.66; Mo(s) 1.88 -1.33 0.16; Mo(s) 0.94 1.28 0.04; Mo(s) -0.90 -1.31 0.04; Mo(s) -1.85 1.31 0.12"}, "run_times": ["a search for a fragment's poses with the learned potential PET-MAD (70 atoms): 409 s on 16 vCPUs (Intel Xeon).", "relaxations with a learned potential, and not DFT (70 atoms): 7 s on one shared H100.", "rev-vdW-DF2 relaxation of a slab, 6 runs (64 to 70 atoms): 29 to 181 s each on 16 vCPUs (AMD EPYC).", "rev-vdW-DF2 single point on a slab, with a search for lower electronic states, 3 runs (64 to 70 atoms): 19 to 418 s each on 16 vCPUs (AMD EPYC).", "r²SCAN+rVV10 single point on a slab, with a search for lower electronic states, 2 runs (64 to 70 atoms): 119 to 123 s each on 16 vCPUs (AMD EPYC).", "optB88-vdW single point on a slab, with a search for lower electronic states, 2 runs (64 to 70 atoms): 37 to 104 s each on 16 vCPUs (AMD EPYC, Intel Xeon).", "RPBE single point on a slab, with a search for lower electronic states, 2 runs (64 to 70 atoms): 32 to 44 s each on 16 vCPUs (AMD EPYC).", "rev-vdW-DF2 force constants of an adsorbate by finite differences in the DFT code (70 atoms): 772 s on 16 vCPUs (Intel Xeon)."]}